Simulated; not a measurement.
{"formula": "LuCoH3", "space_group": "Cmcm", "property": "relaxed structure and formation energy", "method": {"name": "r²SCAN", "program": "dft", "known_error": "On compounds other than oxides and halides in our tests, it missed measured formation enthalpies by 0.06 eV per atom and volumes by 1.6% on average. Its competing phases and elements may have used any of our builds. Put on one zero, their energies agreed within 0.13 meV per atom in nine of ten, but about one magnetic run in fifty ended in another state."}, "notes": ["A learned potential took the relaxation's first steps, and DFT finished it. No distortion of lower symmetry was looked for, except any that an order of spins or orbitals brings, so the crystal may be unstable against one.", "The hull is built from a list of measured and predicted phases of these elements, in the same method. Most of those were relaxed by a learned potential and then loosely by DFT, which in a few left the potential's cell as it was.", "In our tests the cohesive energies of 22 transition metals missed by 0.4 eV per atom on average, and a compound carries its elements' errors in proportion.", "The formation energy leaves out zero-point energy, which matters with so much hydrogen.", "A label such as H1 counts that element's sites, in the structure's order.", "Our list of phases has no other structure of this formula, so none was compared.", "Its gap is called direct or indirect in the zone of the magnetic cell, which is twice as large as the crystal's primitive cell and folds its bands.", "r²SCAN can choose the wrong magnetic order, or give one to a crystal that really has none.", "r²SCAN puts the magnetic metals Cr, Fe and Co too low in energy beside many of their compounds, so this crystal's energy above the hull may be too high."], "caution": "Some of these results are doubtful; see the notes after them.", "structure": {"cell": {"a": 3.604, "b": 10.802, "c": 4.428}, "sites": [["Lu", "4c", 0, 0.1301, 0.25], ["Co", "4c", 0, 0.4186, 0.25], ["H", "4c", 0, 0.9222, 0.25], ["H", "8f", 0, 0.3149, 0.0012]], "relaxed_in": "r²SCAN", "before_relaxation": {"source": "a calculated one, made by putting other elements into a structure from the Materials Project or the Crystallography Open Database and relaxing it with the learned potential PET-OMat", "space_group": "Cmcm", "cell": {"a": 3.554, "b": 10.773, "c": 4.462}, "sites": [["Lu", "4c", 0, 0.1301, 0.25], ["Co", "4c", 0, 0.4185, 0.25], ["H", "4c", 0, 0.9216, 0.25], ["H", "8f", 0, 0.3145, 0.0041]]}}, "values": {"formation_energy_eV_per_atom": -0.533, "energy_above_hull_meV_per_atom": 15, "cohesive_energy_eV_per_atom": 3.75, "band_gap_eV": 0.25, "gap_is_direct": false, "least_direct_gap_eV": 0.64, "density_g_per_cm3": 9.13, "volume_Å3_per_atom": 8.62, "magnetic_order": "antiferromagnetic", "kind_of_order_is_decided_in_this_method": true, "net_moment_μB_per_formula_unit": 0.0, "dimensions_of_bonding": 3, "is_polar": false, "nearest_neighbours_Å": {"Co–H": 1.57, "Lu–H": 2.2}, "neighbours": {"Lu": "9 H (4 at 2.20, 1 at 2.25 and 4 at 2.28 Å), 7 Co (4 at 2.90, 2 at 2.91 and 1 at 3.12 Å) and 4 Lu (2 at 3.58 and 2 at 3.60 Å)", "Co": "4 H (2 at 1.57 and 2 at 1.80 Å), 2 Co at 2.83 Å and 7 Lu (4 at 2.90, 2 at 2.91 and 1 at 3.12 Å)", "H1": "2 Co at 1.80 Å (178° apart) and 3 Lu (1 at 2.25 and 2 at 2.28 Å)", "H2": "1 Co at 1.57 Å and 3 Lu (2 at 2.20 and 1 at 2.28 Å)"}, "lowest_mixture_of_other_formulas": [{"formula": "LuH3", "space_group": "P-3c1", "share_of_atoms": 0.8, "formation_energy_eV_per_atom": -0.685, "structure_is_from": "the Materials Project"}, {"formula": "Co", "share_of_atoms": 0.2}], "energy_above_that_mixture_meV_per_atom": 15}, "notes_on_the_results": {"notes": ["Through its 9 H, Lu shares edges with 8 Lu and 5 Co, and corners with 2 Lu and 2 Co. Through its 4 H, Co shares edges with 5 Lu, and corners with 2 Lu and 2 Co (Co–H–Co 178°).", "The formation energy is relative to hcp Lu (ferromagnetic in r²SCAN, unlike the real metal; the moments lower that metal by about 25 meV per Lu atom), ferromagnetic fcc Co (lower in r²SCAN than its usual form) and H₂ molecules.", "The relaxed crystal is itself among the listed phases, one from Alexandria.", "Calculated moments can open a gap as narrow as this crystal's in one that is really a metal, as r²SCAN's do in TaSe₂, though a real gap may also be wider."]}, "run_times": {"relaxation_and_ground_state": ["r²SCAN single point, 3 runs (spin-polarised): from 7 s (10 atoms, 120 k-points) to 31 s (20 atoms, 210 k-points) on 4 vCPUs (AMD EPYC), summing to 57 s.", "r²SCAN relaxation, 2 runs (10 atoms, 480 k-points, spin-polarised, 7 steps): 20 to 34 s each on 4 vCPUs (AMD EPYC).", "r²SCAN relaxation (20 atoms, 120 k-points, spin-polarised, 7 steps): 22 s on 16 vCPUs (Intel Xeon).", "r²SCAN single point, 5 runs (10 atoms, light settings): from 10 s (540 k-points) to 25 s (540 k-points, spin-polarised) on 4 vCPUs (Intel Xeon), summing to 90 s.", "r²SCAN single point, 7 runs (20 atoms, spin-polarised, light settings): from 6 s to 10 s (both of those: 270 k-points) on 16 vCPUs (AMD EPYC), summing to 49 s.", "r²SCAN single point with band energies (20 atoms, 210 k-points, bands at 218 k-points, spin-polarised): 23 s on 16 vCPUs (AMD EPYC).", "r²SCAN single point with band energies, 2 runs (20 atoms, 210 k-points, spin-polarised): 23 s (bands at 62 k-points) and 55 s (bands at 40 k-points) on 4 vCPUs.", "Together these used 44 vCPU-minutes."]}}